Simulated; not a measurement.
{"formula": "HfPd6Cu", "space_group": "P4/mmm", "property": "plasma frequency and Fermi velocity", "method": {"name": "r²SCAN", "program": "The DFT code and BoltzTraP2 26.3.1", "known_error": "In our tests on 28 metals, its plasma frequencies missed the measured ones by 13% in the median and were mostly too high, most of all in the magnets Fe and FeSn, at 1.7 and 2.6 times the measured."}, "notes": ["BoltzTraP2 interpolated the bands from 2652 irreducible k-points. The sums over the Fermi surface are at 300 K, without spin–orbit coupling. The plasma frequency is Drude's, unscreened. All electrons are taken to have one mean free path λ, which isn't calculated. Correlations that make electrons heavier are left out."], "values": {"plasma_frequency_eV": 4.49, "rms_fermi_velocity_1e5_m_per_s": 4.15, "resistivity_times_mean_free_path_1e-16_ohm_m2": 11.9, "lowest_plasma_frequency_eV": 4.2, "highest_plasma_frequency_eV": 4.62, "resistivity_times_mean_free_path_along_best_axis_1e-16_ohm_m2": 11.4, "resistivity_times_mean_free_path_along_worst_axis_1e-16_ohm_m2": 13.3}, "structure": {"cell": {"a": 5.553, "c": 3.903}, "sites": [["Hf", "1a", 0, 0, 0], ["Pd", "2f", 0, 0.5, 0], ["Pd", "4k", 0.2535, 0.2535, 0.5], ["Cu", "1c", 0.5, 0.5, 0]], "relaxed_in": "r²SCAN", "starting_structure": "a calculated one from the Alexandria database"}, "ground_state": {"method": "r²SCAN", "program": "dft", "energy_above_hull_meV_per_atom": 26, "magnetic_order": "none"}, "notes_on_the_results": {"notes": ["The plasma frequency is 4.62 eV in the ab plane and 4.20 along c, with a root mean square of 4.49. On their own k-mesh, these sums have 0.67 states per eV and atom at the Fermi level.", "The resistivity times λ is 11.4 × 10⁻¹⁶ Ω m² in the ab plane and 13.3 along c, with a harmonic mean of 11.9."]}, "run_times": {"this_property": ["r²SCAN single point with band energies, 2 runs (8 atoms, 350 k-points): 19 s (bands at 70 k-points) and 29 s (bands at 180 k-points) on 4 vCPUs (AMD EPYC).", "r²SCAN single point with band energies, 10 runs (8 atoms, 350 k-points): from 11 s (bands at 420 k-points) to 18 s (bands at 884 k-points) on 16 vCPUs (AMD EPYC), summing to 2.4 min.", "BoltzTraP2, band interpolation and Boltzmann transport, 5 runs (8 atoms, 7 bands): from 7 s (70 irreducible k-points) to 61 s (2,652 irreducible k-points) on 4 vCPUs (AMD EPYC), summing to 1.7 min.", "Together these used 48 vCPU-minutes."]}}